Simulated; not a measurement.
{"material": "amorphous As₃₀Se₄₅Te₂₅", "nominal_atomic_percent": {"As": 30.0, "Se": 45.0, "Te": 25.0}, "how_its_cells_were_made": "A learned potential (a NEP) cooled 6 melts of about 100 atoms (starting temperature 1200 K) at 0.7 K/ps, under 0.3 GPa, and another, PET-MAD, annealed them. VASP, in r²SCAN+rVV10 without spin, then relaxed each glass's atoms and volume at 0 K. The melts were cooled under a load, which was chosen to bring six trial glasses near their measured densities. So fast a quench leaves more disorder than a real glass has, and the composition may really crystallise or unmix.", "cells": 6, "density": {"method": "The volume that VASP's r²SCAN+rVV10 gave after the learned potential's quench.", "known_error": "It was about 4% under the measured density in 32 chalcogenide glasses and films.", "g_per_cm3": 4.8}, "thermal_conductivity": {"method": "Calculated by the harmonic theory of Allen and Feldman, in r²SCAN+rVV10 without spin, by our plane-wave PAW DFT code. That relaxed each cell's atoms again at its volume, to 0.003 eV/Å, and found its force constants by perturbation theory, at 300 eV and Γ. They were interpolated to 4×4×4 wavevectors, with the long-ranged forces of the Born charges. Those forces are left out in cells 1, 2, 4 and 6, where the filled and empty levels at that k-point, which may be a defect's, lie within 0.5 eV, and the levels there are smeared by 0.05 eV. A mode's diffusivity sums its couplings to the others by the heat flux, and we gave that sum's delta function a Gaussian's standard deviation of 0.32 to 0.34 meV, which is four spacings of the lower half of the modes. The modes have Bose–Einstein statistics, and the structure is frozen at every temperature. Anharmonicity, the long free paths of sound waves, any electrons' heat and a film's interfaces are left out.", "known_error": "It usually reads low, and it failed its check on changes. For about 35 chalcogenide glasses and films at room temperature, it gave a median of about 0.75 of the measured value, and 0.6 to 1.15 for eight in ten. Most bulk selenides read about 0.7, as did Ge₂Sb₂Te₅, the best-measured film, while one laboratory's films and two Te-rich glasses mostly read high. It followed the changes among bulk Ge–Ga–Se glasses, but among like tellurides it did worse than assuming none. Other temperatures are unchecked, and many such glasses soften or crystallise below 600 K.", "numerical_tests": "In tests on about ten chalcogenide cells, another k-point moved the value at 300 K by up to 4%, and the recommended 500 eV by about 1% at most. Leaving out the Born charges' forces lowered it by 2 to 6%. VASP's force constants, with our own sum, gave 7% more in one cell. Twice the atoms moved GeSe₂'s by −1 ± 3%.", "cautions": ["Some of these results are doubtful; see the notes after them."], "at_300_k_w_per_m_k": 0.136, "its_standard_error_over_the_cells": 0.003, "by_cell_at_300_k_w_per_m_k": {"1": 0.138, "2": 0.146, "3": 0.134, "4": 0.142, "5": 0.134, "6": 0.124}, "thermal_diffusivity_at_300_k_mm2_per_s": 0.107, "by_temperature_w_per_m_k": {"100 K": 0.126, "150 K": 0.132, "200 K": 0.134, "250 K": 0.136, "300 K": 0.136, "400 K": 0.137, "500 K": 0.137, "600 K": 0.137}, "notes_on_the_results": {"cautions": ["In cell 1, some interpolated modes away from Γ are imaginary, and are left out."]}}, "minimum_thermal_conductivity": {"method": "Cahill and Pohl's formula, for comparison, with the speeds of sound from Voigt's averages of VASP's r²SCAN+rVV10 elastic constants. For those a learned potential proposed how the ions follow a strain.", "known_error": "It reads high. For about 35 chalcogenides, the value at 300 K was a median 1.3 times the measured one, and 1.1 to 2.1 for eight in ten. Such cells' Young's moduli average about 14% under the measured ones, so the speeds are probably a little low.", "longitudinal_and_transverse_speeds_km_per_s": [2.14, 1.13], "at_300_k_w_per_m_k": 0.24, "at_high_temperature_w_per_m_k": 0.25}, "thermodynamics": {"method": "Our harmonic sums over the same r²SCAN+rVV10 modes of our DFT code, at constant volume.", "known_error": "They weren't checked against measurements. They leave out anharmonicity, expansion, the glass transition and the configurational entropy.", "heat_capacity_j_per_g_k": {"100 K": 0.206, "150 K": 0.239, "200 K": 0.254, "250 K": 0.262, "300 K": 0.266, "400 K": 0.271, "500 K": 0.273, "600 K": 0.274}, "vibrational_entropy_at_300_k_j_per_k_and_mole_of_atoms": 44.7, "zero_point_energy_mev_per_atom": 23.3}, "vibrations": {"method": "Our sums over the same harmonic r²SCAN+rVV10 modes and Allen–Feldman diffusivities of our DFT code, with the cells pooled. A participation ratio is 1 where all atoms share a mode's energy equally.", "known_error": "They weren't checked against measurements. In four cells of various glasses, VASP's wavenumbers agreed within about 5 cm⁻¹ (root mean square). So small a cell describes the lowest band poorly, and overstates a localised mode's participation ratio.", "columns": ["per cent of the modes", "their mean diffusivity in mm²/s", "per cent of the conductivity at 300 K", "their mean participation ratio at Γ", "per cent of the infrared intensity at Γ, by the Born charges of cells 3 and 5"], "by_wavenumber_per_cm": {"0 to 20": [3.5, 0.404, 13.9, 0.41, 0.4], "20 to 40": [11.0, 0.254, 27.3, 0.47, 2.2], "40 to 60": [12.4, 0.188, 22.7, 0.46, 4.4], "60 to 80": [12.2, 0.131, 15.5, 0.43, 5.8], "80 to 100": [10.6, 0.089, 9.1, 0.37, 6.5], "100 to 120": [7.7, 0.056, 4.1, 0.28, 6.0], "120 to 140": [4.5, 0.032, 1.4, 0.18, 4.9], "140 to 160": [3.1, 0.014, 0.4, 0.08, 6.5], "160 to 180": [3.0, 0.014, 0.4, 0.07, 9.6], "180 to 200": [5.1, 0.019, 0.9, 0.1, 9.5], "200 to 220": [7.3, 0.024, 1.6, 0.14, 16.9], "220 to 240": [7.7, 0.02, 1.3, 0.13, 14.0], "240 to 260": [7.3, 0.016, 1.0, 0.13, 9.0], "260 to 280": [4.3, 0.011, 0.4, 0.1, 3.7], "280 to 300": [0.2, 0.001, 0.0, 0.04, 0.5]}}, "run_times": ["r²SCAN+rVV10 relaxation, perturbation theory and Allen–Feldman sums in our DFT code, 4 runs (100 atoms): 938 to 1,152 s each on 16 vCPUs (AMD EPYC).", "r²SCAN+rVV10 relaxation, perturbation theory with a field and Allen–Feldman sums in our DFT code, 2 runs (100 atoms): 1,194 to 1,233 s each on 16 vCPUs (AMD EPYC)."]}